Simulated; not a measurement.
{"formula": "Ag3MnF8", "space_group": "C222", "property": "lattice thermal conductivity", "of": {"temperature_K": 300}, "method": {"name": "harmonic phonons by finite displacements in r²SCAN+U", "program": "Our DFT code for the forces and phonopy 4.13 for the interpolation, with our own scripts for the force constants and sums", "known_error": "In our tests of r²SCAN, 11 of 136 crystals with a measured structure had an imaginary mode, and in 7 crystals whose lowest mode was at 20i to 73i cm⁻¹, VASP's lay within 9 cm⁻¹ of it."}, "notes": ["The electrons are smeared by 0.15 eV, which weakens any anomaly that comes from the Fermi surface.", "r²SCAN can invent an imaginary mode in a magnetic metal: in our test it gave a stable ferromagnet (hcp Co) a large one, in two programs.", "The k-points can move a metal's low modes far: in our tests a denser mesh raised one by half in one metal, and made a large imaginary one real in another.", "Wavevectors q are in the reciprocal axes of the conventional cell. After ≡ comes the shortest equivalent one.", "The remaining notes are on the crystal's structure and ground state.", "r²SCAN+U can choose the wrong magnetic order, or give one to a crystal that really has none."], "caution": "The crystal's structure or ground state is in some doubt; see the notes after the results.", "structure": {"cell": {"a": 5.555, "b": 10.588, "c": 6.802}, "sites": [["Ag", "2a", 0, 0, 0], ["Ag", "4k", 0.25, 0.25, 0.7555], ["Mn", "2d", 0, 0, 0.5], ["F", "4g", 0, 0.2033, 0], ["F", "4h", 0, 0.174, 0.5], ["F", "8l", 0.2271, 0.0059, 0.6901]], "relaxed_in": "r²SCAN+U (U = 1.7 eV on Mn)", "starting_structure": "a calculated one from the Alexandria database"}, "values": {"conductivity_W_per_m_K": null}, "ground_state": {"method": "r²SCAN+U", "program": "our DFT code", "energy_above_hull_meV_per_atom": 75, "magnetic_order": "ferrimagnetic"}, "notes_on_the_results": {"notes": ["No conductivity was calculated, since the Boltzmann equation needs every phonon to be real.", "There are imaginary modes at 1 of the 6 wavevectors that were calculated. The lowest calculated mode is 19i cm⁻¹ at the zone-boundary point q = (1, 0, 0) ≡ (0, 1, 0). It has 78% of its kinetic energy on Ag and 21% on F. Ag moves furthest. So the crystal, as calculated, would probably distort at 0 K, unless zero-point motion prevents it. Heat can make such a structure stable, which harmonic phonons can't show.", "The remaining notes are on the crystal's structure and ground state.", "The crystal lies 75 meV per atom above another structure of this formula, one built by analogy with a form of Cd₃MnF₈, in space group R-3.", "The crystal comes out as a metal with its U, which suits insulators: a U favours moments, and an order of charges or orbitals that would open a gap can be missed."]}, "run_times": {"this_property": ["Our DFT code, r²SCAN+U single point, 133 runs (spin-polarised): from 32 s (12 atoms, 384 k-points) to 8.3 min (24 atoms, 360 k-points) on 16 vCPUs, summing to 6.7 h.", "phonopy, phonon spectrum and thermal properties from given force constants (12 atoms): 2 s on 4 vCPUs (AMD EPYC).", "phonopy, phonon density of states from given force constants (12 atoms): 2 s on 4 vCPUs (AMD EPYC).", "Together these used 108 vCPU-hours."]}}